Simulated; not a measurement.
{"formula": "BaNiIr2", "space_group": "R-3m", "property": "electric field gradients and quadrupole couplings", "method": {"name": "r²SCAN", "program": "our DFT code", "known_error": "These runs use our DFT code's usual PAW data, as the ground state did."}, "notes": ["The gradients are for atoms at rest. Vzz is the tensor's principal value of largest size. A coupling is the size of eQVzz/h, for the isotope's tabulated quadrupole moment Q (Stone, IAEA, INDC(NDS)-0833, 2021).", "Spin–orbit coupling is left out, which can move the gradients at and beside Ir. In our tests it moved some heavy elements' by next to nothing, and Bi's in Bi₂Se₃ by over half.", "The gradients are those of the magnetic state, whose order, uneven filling of the orbitals or slight distortion can give a site a gradient or an asymmetry that the structure's symmetry forbids. Where it makes a site's atoms differ, the largest is given. An NQR line leaves out the hyperfine field of that order, which would split it.", "The remaining notes are on the crystal's structure and ground state.", "r²SCAN can give a metal moments that are too large, or that the real one lacks, and can choose the wrong order."], "caution": "Some of these results are doubtful; see the notes after them.", "values": {"sites": {"Ba": {"Vzz_1e21_V_per_m2": -20.1, "asymmetry": 0.0, "isotope": "137Ba", "quadrupole_coupling_size_MHz": 115, "highest_NQR_line_MHz": 57.4}, "Ni": {"Vzz_1e21_V_per_m2": -1.89, "asymmetry": 0.0, "isotope": "61Ni", "quadrupole_coupling_size_MHz": 7.39, "highest_NQR_line_MHz": 3.7}, "Ir": {"Vzz_1e21_V_per_m2": 22.1, "asymmetry": 0.0, "Vzz_axis": "along c", "isotope": "191Ir", "quadrupole_coupling_size_MHz": 436, "highest_NQR_line_MHz": 218}}}, "structure": {"cell": {"a": 4.336, "c": 16.912}, "sites": [["Ba", "3a", 0, 0, 0], ["Ni", "3b", 0, 0, 0.5], ["Ir", "6c", 0, 0, 0.1788]], "relaxed_in": "r²SCAN", "starting_structure": "a calculated one from the Alexandria database"}, "ground_state": {"method": "r²SCAN", "program": "our DFT code", "energy_above_hull_meV_per_atom": 102, "magnetic_order": "antiferromagnetic", "kind_of_order_is_decided_in_this_method": false}, "notes_on_the_results": {"notes": ["By Löwdin's projections in our DFT code, Ir's d orbitals hold 7.96 electrons, and dxy + dx²−y² − (dxz + dyz)/2 − dz² is −0.38, with z along the axis of Vzz. These counts move charge from anions to cations, so they compare only between sites with like neighbours, and to about 0.03 electron. A positive imbalance makes Vzz more positive, but uneven p orbitals, which aren't counted, often outweigh it.", "The gradient at Ir is less sure than the known error says.", "The gradient at Ni is less sure than the known error says. In our repeats of gradients over 0.3 × 10²¹ V/m² that passed our other checks, our DFT code's and VASP's sizes differed by over a quarter at 17 of 48 sites of Ni, against 4% of the sites of most other elements.", "At Ba and Ni, a coarser mesh of k-points may change the gradient by up to a quarter, or by 0.04 × 10²¹ V/m² where it is small.", "The remaining notes are on the crystal's structure and ground state.", "Another structure of this formula, one from Alexandria in space group R3m, lies 37 meV per atom below the crystal.", "The magnetic order is undecided, since the lowest states are too close to rank with confidence."]}, "run_times": {"this_property": ["Our DFT code, r²SCAN single point with electric field gradients (8 atoms, 2,700 k-points, spin-polarised): 96 s on 16 vCPUs (Intel Xeon).", "Our DFT code, r²SCAN single point with electric field gradients on a coarser k-mesh as a check (8 atoms, 1,323 k-points, spin-polarised): 61 s on 16 vCPUs (Intel Xeon).", "Our DFT code, r²SCAN single point (8 atoms, 1,568 k-points, spin-polarised): 23 s on 16 vCPUs (AMD EPYC).", "Together these used 48 vCPU-minutes."]}}